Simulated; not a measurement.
{"formula": "Tl3Cu2CrF9", "space_group": "C2/m", "property": "band gap", "method": {"name": "HSE06, without phonons or spin–orbit coupling", "program": "dft", "known_error": "In our tests HSE06 and r²SCAN disagreed on which magnets are half-metals, as on Co₂MnSi and Co₂FeSi, and we have no test of one spin's gap against measurement."}, "notes": ["HSE06 exaggerates a metal's splitting of the spins, and can make a half-metal of one that really has no such gap, or no moments.", "The calculation keeps the crystal's symmetry, so it could miss a gap that needs orbitals or charges to order, or atoms to pair.", "The remaining notes are on the crystal's structure and ground state.", "r²SCAN+U can choose the wrong magnetic order, or give one to a crystal that really has none."], "caution": "The crystal's structure or ground state is in some doubt; see the notes after the results.", "structure": {"cell": {"a": 10.761, "b": 5.632, "c": 7.281, "beta": 97.3}, "sites": [["Tl", "2a", 0, 0, 0], ["Tl", "4i", 0.3311, 0, 0.6841], ["Cu", "4i", 0.3397, 0, 0.1593], ["Cr", "2c", 0, 0, 0.5], ["F", "2b", 0, 0.5, 0], ["F", "4e", 0.25, 0.25, 0], ["F", "4i", 0.1382, 0, 0.3587], ["F", "8j", 0.0821, 0.2438, 0.6597]], "relaxed_in": "r²SCAN+U (U = 1 eV on Cr)", "starting_structure": "a calculated one from the Alexandria database"}, "values": {"band_gap_eV": 0.0, "gap_of_one_spin_eV": 4.09, "sizes_of_the_largest_moments_within_atomic_spheres_μB": {"Cr": 2.43, "Cu": 0.43}}, "ground_state": {"method": "r²SCAN+U", "program": "dft", "energy_above_hull_meV_per_atom": 26, "band_gap_eV": 0.0, "band_gap_with_spin_orbit_eV": 0.0, "magnetic_order": "ferromagnetic", "kind_of_order_is_decided_in_this_method": false}, "notes_on_the_results": {"notes": ["The bands touch, cross or nearly do, so any gap is under 0.05 eV.", "The band edges aren't followed once the gap has closed, so how far the bands overlap or have crossed is unknown.", "It is a half-metal in HSE06: the majority spin has a gap of 4.09 eV, with the Fermi level about 2.7 eV above the gap's lower edge.", "In r²SCAN+U it is a half-metal too.", "The remaining notes are on the crystal's structure and ground state.", "The crystal's relaxation began in space group P-3m1 with 15 atoms in the primitive cell, and didn't keep that symmetry.", "The magnetic order is undecided, since the lowest states are too close to rank with confidence.", "The crystal comes out as a metal with its U, which suits insulators: a U favours moments, and an order of charges or orbitals that would open a gap can be missed."]}, "run_times": {"this_property": ["HSE06 single point with band energies, 2 runs (15 atoms, 75 k-points, bands at 10 k-points, spin-polarised): 82 s to 2.0 min each on 16 vCPUs (Intel Xeon).", "PBEsol+U single point, 2 runs (15 atoms, 18 k-points, spin-polarised): 11 to 12 s each on 4 vCPUs (Intel Xeon).", "PBEsol+U search for the lowest filling of the orbitals (15 atoms, 18 k-points, spin-polarised, light settings): 35 s on 4 vCPUs (Intel Xeon).", "Together these used 59 vCPU-minutes."]}}